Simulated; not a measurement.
{"step": "CCCHCHCHO* → CCCHCCHO* + H*", "face": "Cu(111)", "about": "Part of a network of reactions for the thermal atomic layer deposition of Cu on itself. The slab was cut from the crystal at rev-vdW-DF2's lattice (a = 3.608 Å), and is 6.2 Å thick, with its lowest 50% of atoms held. In rev-vdW-DF2's tests of this slab with Cl, CO and an adatom, a finer k-mesh than the energies' moved an energy of adsorption by up to 0.02 eV (1.4%), a wider cell (where the site was the same) by 0.03 eV (2.2%), and more held layers by 0.04 eV (3.0%), where the percentages are of those energies' mean size.", "method": "Plane-wave PAW DFT in our DFT code. rev-vdW-DF2 made the structures and vibrations, from starts that learned potentials proposed, and r²SCAN+rVV10, optB88-vdW and RPBE are single points on those structures. optB88-vdW is close kin to rev-vdW-DF2, so their agreement shows little, and RPBE has no dispersion, so it binds large fragments too weakly. A star marks what is adsorbed. Each fragment is alone in its cell on a clean face, where a film that grows is crowded and rough. Energies are electronic, with no zero-point energy unless they say so. The slab is Cu64, with its lowest 32 atoms held, in a cell of 0.90 nm² by 22.5 Å, with a dipole correction. Its k-mesh is 2×2 shifted for structures and 4×4 shifted for energies, which are extrapolated from a Gaussian smearing of 0.2 eV. Each energy had a search for lower electronic states. rev-vdW-DF2's also tested for a magnet, and the other methods have spin only where it found one. Wavenumbers are with the slab held still, so by the reduced mass the stretch of a bond to one of its atoms is too low, by up to about half where that atom is much the lighter. Reactants and products are each at their lowest found, and apart, from runs that aren't among those timed here. Atoms count as bonded within 1.22 times the sum of their covalent radii plus 0.1 Å, and hollows of different stacking aren't told apart.", "search": "The learned potential PET-MAD began 18 scans and 40 guesses with the bonds half made, and refined the lowest, which it also tried at 24 other places. Another learned potential climbed from 32 copies of the lowest tops. DFT tried 4 of the lowest paths, and a lower one may exist. Moves between sites and conformers are taken to be faster than the step. One calculator jumped between all these structures, which is the likely cause of any warning on its trajectory's energy.", "known_errors": ["Against 15 barriers of small molecules on Ru, Rh, Ir and NiAl, derived from measurements (three are those of functionals that match molecular beams, one of them RPBE), the mean absolute error was 0.41 eV (46% of the mean size) in rev-vdW-DF2, 0.50 (55%) in r²SCAN+rVV10, 0.35 (39%) in optB88-vdW and 0.16 (18%) in RPBE. On average rev-vdW-DF2 put the 7 from the gas 0.56 eV (77%) too low, the 5 splittings on the surface 0.29 eV (31%) too low and the 3 recombinations 0.28 eV (22%) too high. In rev-vdW-DF2, 29 differences between them of over 0.2 eV (0.87 on average) were 58% off, and 86% had the right sign. So rev-vdW-DF2 missed our pass mark (0.2 eV and 25%, with differences under 50% off and 85% right in sign). RPBE met it. Trends between faces are barely tested. No measured case had a halogen, a precursor or a large ligand, or was on Mo or a silicide.", "A random 162 steps were searched again on PET-MAD alone, about three times as hard and from another seed. In rev-vdW-DF2 its top was over 0.1 eV lower (about 14% of a typical barrier) in 24, and that much higher in 11. Only 10 of the lower ones were converged saddles that lead to the products, and those were at most 0.5 eV lower.", "As a test of the program alone, VASP made r²SCAN+rVV10 single points on the same structures for 1099 steps of smaller fragments without spin. Its barriers differed from our DFT code's by a mean 0.004 eV (0.6% of their mean size), and by at most 0.03."], "outcome": "The top is a saddle that was converged on DFT's forces, with a negative curvature along its mode. DFT relaxations from its two sides gave the structures before and after it. Those could stop at 0.05 eV/Å, so either may be a shelf and no true minimum.", "top_above_the_reactants_eV": {"rev-vdW-DF2": 1.09, "r²SCAN+rVV10": 0.99, "optB88-vdW": 1.2, "RPBE": 1.41, "range": "0.42 eV, 36% of their mean size (0.21 eV without RPBE)"}, "reaction_energy_eV": {"rev-vdW-DF2": 0.36, "r²SCAN+rVV10": 0.16, "optB88-vdW": 0.45, "RPBE": 0.7, "range": "0.54 eV, 129% of their mean size (0.29 eV without RPBE)", "signs": "agree"}, "rates": {"about": "By transition-state theory, at kT/h over the highest in free energy of the top and the two sides, with no tunnelling, diffusion or count of equivalent paths. Where two fragments meet, a constant is per site, and is to be multiplied by both coverages. The adsorbate's atoms vibrate harmonically on a rigid slab, with imaginary modes and those under 50 cm⁻¹ raised to that, which understates the entropy of what is loosely bound.", "°C": [200, 300, 400], "forward": {"rev-vdW-DF2_zero_point_change_to_the_top_eV": -0.21, "rev-vdW-DF2_prefactor_over_the_top_at_300_°C_per_s": "1.3e+12", "log10_rate_constant_per_s": {"rev-vdW-DF2": [2.7, 4.4, 5.6], "r²SCAN+rVV10": [3.8, 5.3, 6.4], "optB88-vdW": [1.5, 3.4, 4.8], "RPBE": [-0.7, 1.6, 3.2], "range": [4.5, 3.7, 3.2], "range_without_RPBE": [2.3, 1.9, 1.6]}}, "backward": {"rev-vdW-DF2_zero_point_change_to_the_top_eV": -0.06, "rev-vdW-DF2_prefactor_over_the_top_at_300_°C_per_s": "9.2e+12", "log10_rate_constant_per_s": {"rev-vdW-DF2": [5.8, 7.1, 8.0], "r²SCAN+rVV10": [4.7, 6.2, 7.3], "optB88-vdW": [5.6, 6.9, 7.9], "RPBE": [5.9, 7.2, 8.1], "range": [1.2, 1.0, 0.8], "range_without_RPBE": [1.1, 0.9, 0.7]}}}, "in_rev-vdW-DF2": {"apart": {"CCCHCHCHO*": "C to 3 Cu; O to 1 Cu", "CCCHCCHO*": "C to 3 Cu; C to 1 Cu; C to 2 Cu; O to 1 Cu", "H*": "H to 3 Cu"}, "along_the_path": {"before": {"eV_against_the_top_on_the_structures_mesh": -0.58, "parting_C5–H6_Å": 1.11, "bonded": "C to 3 Cu; C to 1 Cu; O to 1 Cu"}, "top": {"eV_against_the_top_on_the_structures_mesh": 0.0, "parting_C5–H6_Å": 1.65, "bonded": "C to 3 Cu; C to 1 Cu (×2); H to 2 Cu; O to 1 Cu"}, "after": {"eV_against_the_top_on_the_structures_mesh": -0.18, "parting_C5–H6_Å": 2.4, "bonded": "C to 3 Cu; C to 1 Cu (×2); H to 3 Cu; O to 1 Cu"}}, "at_the_top": {"bonds_to_the_slab_Å": {"C1–Cu(s)": [1.97, 2.04, 2.08], "C2–Cu(s)": [2.23], "C5–Cu(s)": [2.0], "H6–Cu(s)": [1.7, 1.83], "O9–Cu(s)": [2.07]}, "own_bonds_Å": {"C1–C2": 1.28, "C2–C3": 1.38, "C3–H4": 1.1, "C3–C5": 1.41, "C5–C7": 1.43, "C7–H8": 1.11, "C7–O9": 1.26}, "bader_charge_e": -1.06, "bader_charges_e": {"C1": -0.31, "C2": -0.34, "C3": 0.07, "H4": 0.06, "C5": -0.2, "H6": -0.09, "C7": 0.83, "H8": 0.04, "O9": -1.1}, "work_function_eV": {"clean": 5.02, "with_it": 4.46}, "d_band_centre_of_the_bonded_atoms_when_clean_eV": -2.44, "largest_move_of_a_slab_atom_Å": 0.18, "wavenumbers_cm-1": "817i 81 130 151 205 221 244 276 368 379 397 434 500 630 702 763 905 1016 1039 1134 1187 1312 1393 1455 1793 2875 3000", "structure_Å": "C1 0.00 0.00 1.43; C2 1.08 0.21 2.08; C3 2.28 0.34 2.75; H4 2.29 0.28 3.85; C5 3.50 0.50 2.05; H6 3.71 -0.76 1.00; C7 4.74 0.61 2.75; H8 4.71 0.72 3.86; O9 5.88 0.61 2.22; Cu(s) 1.19 0.68 -0.09; Cu(s) -0.13 -1.61 0.11; Cu(s) -1.39 0.61 0.17; Cu(s) 3.67 0.65 0.06; Cu(s) 4.96 -1.64 -0.01; Cu(s) 6.25 0.61 0.18"}}, "run_times": ["a search for a fragment's poses with the learned potential PET-MAD (73 atoms): 575 s on 16 vCPUs (AMD EPYC).", "a search for a step's saddles with the learned potential PET-MAD (73 atoms): 550 s on 16 vCPUs (Intel Xeon).", "rev-vdW-DF2 search for a saddle and its ends in our DFT code, with the learned potential PET-MAD choosing the steps, 2 runs (73 atoms): 667 to 1,723 s each on 16 vCPUs (Intel Xeon).", "rev-vdW-DF2 relaxation of a slab in our DFT code (64 atoms): 33 s on 16 vCPUs (AMD EPYC).", "rev-vdW-DF2 single point on a slab in our DFT code, with a search for lower electronic states, 3 runs (64 to 73 atoms): 61 to 426 s each on 16 vCPUs (AMD EPYC, Intel Xeon).", "r²SCAN+rVV10 single point on a slab in our DFT code, with a search for lower electronic states, 2 runs (64 to 73 atoms): 156 to 282 s each on 16 vCPUs (AMD EPYC).", "optB88-vdW single point on a slab in our DFT code, with a search for lower electronic states, 2 runs (64 to 73 atoms): 51 to 132 s each on 16 vCPUs (AMD EPYC, Intel Xeon).", "RPBE single point on a slab in our DFT code, with a search for lower electronic states, 2 runs (64 to 73 atoms): 42 to 62 s each on 16 vCPUs (AMD EPYC).", "searches for saddles and their ends with a learned potential, and not DFT (73 atoms): 25 s on one shared H100.", "rev-vdW-DF2 force constants of an adsorbate by finite differences in our DFT code, 2 runs (73 atoms): 370 to 539 s each on 16 vCPUs (AMD EPYC, Intel Xeon)."]}